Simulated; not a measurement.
{"series": "Core levels after a step on several surfaces: first Hf(NEtMe)₄ binds at X–H and loses NEtMe as HNEtMe; then the grafted group loses NEtMe as HNEtMe to another X–H; and in this step H₂O replaces the grafted group's NEtMe with OH, releasing HNEtMe", "what_changes": "the surface", "about": "These values are gathered from the members' own records, and the series may have further members that aren't given here. A pair of members is compared in the methods that have both. The methods disagree on it if two put it in opposite orders, each by more than any stated margin, and it's otherwise too close to tell if one is within that margin. Signs are counted likewise. A percentage is null where the mean size is within the margin. Agreement between methods doesn't show that they're right.", "quantities": [{"quantity": "Hf 4f7/2 binding energy from the clean face's vacuum level, in eV", "methods_and_checks": ["Plane-wave PAW DFT in VASP 6.6.1, as the difference of total energies with and without a core hole, corrected on a surface for the hole's periodic images. Each functional takes the same structure, which r²SCAN+rVV10 in our DFT code relaxed, mostly from a learned potential's proposal. Each element's binding energies are tied to one measured line, so the functionals' agreement on their size shows little, and it's their changes between members that test them. The runs have a frozen core, and on our test molecules r²SCAN's 2p shifts of Al, Si, P and S were on average 6 to 7% larger than all-electron PySCF's, by up to 0.6 eV, and some metals' were off by as large a share or more. A small shift whose initial- and final-state parts nearly cancel can be off by a larger one. A member with unlike atoms of an element gives the sort that its note names. Unless the quantity names an element, that atom can be of another element from one member to the next, as the one that binds comes first. Outside metals each face has its own zero, its vacuum level, so a change of binding energy between faces includes that of their potentials, and spectra wouldn't show it as it stands. Members can differ in their site and coverage, and their own records have the known errors."], "members": [{"member": "amorphous SiO₂ with 4.1 OH per nm²", "note": "4f7/2 of Hf in C3H9HfNO, bonded to O and N, and to 2 O of the surface; its sort is unchecked against measurements", "r²SCAN": 22.1, "HSE06": 22.12, "PBEsol": 21.77}, {"member": "hydroxylated monoclinic HfO₂(-111), with 2.3 terminal OH and 2.3 bridging OH per nm²", "note": "4f7/2 of Hf in C3H9HfNO, bonded to N and O, and to 3 O of the surface; its sort is unchecked against measurements", "r²SCAN": 20.81, "HSE06": 20.8, "PBEsol": 20.49}], "agreement": {"margin": 0.1, "all methods": {"on_each_member's_sign": {"agree": 2, "disagree": 0}, "on_each_pair's_order": {"agree": 1, "disagree": 0}}, "HSE06 against r²SCAN": {"on_each_member's_sign": {"agree": 2, "disagree": 0}, "on_each_pair's_order": {"agree": 1, "disagree": 0}, "mean_difference": 0.005, "mean_absolute_difference_as_percent_of_the_mean_size": 0.1, "mean_absolute_difference_in_changes_between_members_as_percent_of_their_mean_size": 2.3}, "PBEsol against r²SCAN": {"on_each_member's_sign": {"agree": 2, "disagree": 0}, "on_each_pair's_order": {"agree": 1, "disagree": 0}, "mean_difference": -0.325, "mean_absolute_difference_as_percent_of_the_mean_size": 1.5, "mean_absolute_difference_in_changes_between_members_as_percent_of_their_mean_size": 0.8}}}, {"quantity": "O 1s binding energy from the clean face's vacuum level, in eV", "methods_and_checks": ["Plane-wave PAW DFT in VASP 6.6.1, as the difference of total energies with and without a core hole, corrected on a surface for the hole's periodic images. Each functional takes the same structure, which r²SCAN+rVV10 in our DFT code relaxed, mostly from a learned potential's proposal. Each element's binding energies are tied to one measured line, so the functionals' agreement on their size shows little, and it's their changes between members that test them. The runs have a frozen core, and on our test molecules r²SCAN's 2p shifts of Al, Si, P and S were on average 6 to 7% larger than all-electron PySCF's, by up to 0.6 eV, and some metals' were off by as large a share or more. A small shift whose initial- and final-state parts nearly cancel can be off by a larger one. A member with unlike atoms of an element gives the sort that its note names. Unless the quantity names an element, that atom can be of another element from one member to the next, as the one that binds comes first. Outside metals each face has its own zero, its vacuum level, so a change of binding energy between faces includes that of their potentials, and spectra wouldn't show it as it stands. Members can differ in their site and coverage, and their own records have the known errors."], "members": [{"member": "amorphous SiO₂ with 4.1 OH per nm²", "note": "1s of O in C3H9HfNO, bonded to H and Hf; its sort is unchecked against measurements", "r²SCAN": 537.37, "HSE06": 537.37, "PBEsol": 537.38}, {"member": "hydroxylated monoclinic HfO₂(-111), with 2.3 terminal OH and 2.3 bridging OH per nm²", "note": "1s of O in C3H9HfNO, bonded to H and Hf, and to Hf of the surface; its sort is unchecked against measurements", "r²SCAN": 536.63, "HSE06": 536.64, "PBEsol": 536.63}], "agreement": {"margin": 0.1, "all methods": {"on_each_member's_sign": {"agree": 2, "disagree": 0}, "on_each_pair's_order": {"agree": 1, "disagree": 0}}, "HSE06 against r²SCAN": {"on_each_member's_sign": {"agree": 2, "disagree": 0}, "on_each_pair's_order": {"agree": 1, "disagree": 0}, "mean_difference": 0.005, "mean_absolute_difference_as_percent_of_the_mean_size": 0.0, "mean_absolute_difference_in_changes_between_members_as_percent_of_their_mean_size": 1.4}, "PBEsol against r²SCAN": {"on_each_member's_sign": {"agree": 2, "disagree": 0}, "on_each_pair's_order": {"agree": 1, "disagree": 0}, "mean_difference": 0.005, "mean_absolute_difference_as_percent_of_the_mean_size": 0.0, "mean_absolute_difference_in_changes_between_members_as_percent_of_their_mean_size": 1.4}}}, {"quantity": "N 1s binding energy from the clean face's vacuum level, in eV", "methods_and_checks": ["Plane-wave PAW DFT in VASP 6.6.1, as the difference of total energies with and without a core hole, corrected on a surface for the hole's periodic images. Each functional takes the same structure, which r²SCAN+rVV10 in our DFT code relaxed, mostly from a learned potential's proposal. Each element's binding energies are tied to one measured line, so the functionals' agreement on their size shows little, and it's their changes between members that test them. The runs have a frozen core, and on our test molecules r²SCAN's 2p shifts of Al, Si, P and S were on average 6 to 7% larger than all-electron PySCF's, by up to 0.6 eV, and some metals' were off by as large a share or more. A small shift whose initial- and final-state parts nearly cancel can be off by a larger one. A member with unlike atoms of an element gives the sort that its note names. Unless the quantity names an element, that atom can be of another element from one member to the next, as the one that binds comes first. Outside metals each face has its own zero, its vacuum level, so a change of binding energy between faces includes that of their potentials, and spectra wouldn't show it as it stands. Members can differ in their site and coverage, and their own records have the known errors."], "members": [{"member": "amorphous SiO₂ with 4.1 OH per nm²", "note": "1s of N in C3H9HfNO, bonded to 2 C and Hf; its sort is unchecked against measurements", "r²SCAN": 403.38, "HSE06": 403.41, "PBEsol": 403.53}, {"member": "hydroxylated monoclinic HfO₂(-111), with 2.3 terminal OH and 2.3 bridging OH per nm²", "note": "1s of N in C3H9HfNO, bonded to 2 C and Hf; its sort is unchecked against measurements", "r²SCAN": 402.69, "HSE06": 402.75, "PBEsol": 402.84}], "agreement": {"margin": 0.1, "all methods": {"on_each_member's_sign": {"agree": 2, "disagree": 0}, "on_each_pair's_order": {"agree": 1, "disagree": 0}}, "HSE06 against r²SCAN": {"on_each_member's_sign": {"agree": 2, "disagree": 0}, "on_each_pair's_order": {"agree": 1, "disagree": 0}, "mean_difference": 0.045, "mean_absolute_difference_as_percent_of_the_mean_size": 0.0, "mean_absolute_difference_in_changes_between_members_as_percent_of_their_mean_size": 4.3}, "PBEsol against r²SCAN": {"on_each_member's_sign": {"agree": 2, "disagree": 0}, "on_each_pair's_order": {"agree": 1, "disagree": 0}, "mean_difference": 0.15, "mean_absolute_difference_as_percent_of_the_mean_size": 0.0, "mean_absolute_difference_in_changes_between_members_as_percent_of_their_mean_size": 0.0}}}, {"quantity": "C 1s binding energy from the clean face's vacuum level, in eV", "methods_and_checks": ["Plane-wave PAW DFT in VASP 6.6.1, as the difference of total energies with and without a core hole, corrected on a surface for the hole's periodic images. Each functional takes the same structure, which r²SCAN+rVV10 in our DFT code relaxed, mostly from a learned potential's proposal. Each element's binding energies are tied to one measured line, so the functionals' agreement on their size shows little, and it's their changes between members that test them. The runs have a frozen core, and on our test molecules r²SCAN's 2p shifts of Al, Si, P and S were on average 6 to 7% larger than all-electron PySCF's, by up to 0.6 eV, and some metals' were off by as large a share or more. A small shift whose initial- and final-state parts nearly cancel can be off by a larger one. A member with unlike atoms of an element gives the sort that its note names. Unless the quantity names an element, that atom can be of another element from one member to the next, as the one that binds comes first. Outside metals each face has its own zero, its vacuum level, so a change of binding energy between faces includes that of their potentials, and spectra wouldn't show it as it stands. Members can differ in their site and coverage, and their own records have the known errors."], "members": [{"member": "amorphous SiO₂ with 4.1 OH per nm²", "note": "1s of C in C3H9HfNO, bonded to 3 H and N; its sort is unchecked against measurements", "r²SCAN": 290.95, "HSE06": 290.97, "PBEsol": 290.88}, {"member": "hydroxylated monoclinic HfO₂(-111), with 2.3 terminal OH and 2.3 bridging OH per nm²", "note": "1s of C in C3H9HfNO, bonded to 2 H, N and C; its sort is unchecked against measurements", "r²SCAN": 290.78, "HSE06": 290.82, "PBEsol": 290.77}], "agreement": {"margin": 0.1, "all methods": {"on_each_member's_sign": {"agree": 2, "disagree": 0}, "on_each_pair's_order": {"agree": 1, "disagree": 0}}, "HSE06 against r²SCAN": {"on_each_member's_sign": {"agree": 2, "disagree": 0}, "on_each_pair's_order": {"agree": 1, "disagree": 0}, "mean_difference": 0.03, "mean_absolute_difference_as_percent_of_the_mean_size": 0.0, "mean_absolute_difference_in_changes_between_members_as_percent_of_their_mean_size": 11.8}, "PBEsol against r²SCAN": {"on_each_member's_sign": {"agree": 2, "disagree": 0}, "on_each_pair's_order": {"agree": 1, "disagree": 0}, "mean_difference": -0.04, "mean_absolute_difference_as_percent_of_the_mean_size": 0.0, "mean_absolute_difference_in_changes_between_members_as_percent_of_their_mean_size": 35.3}}}, {"quantity": "shift from the substrate's own line, of a surface atom that the species has changed, in eV", "methods_and_checks": ["Plane-wave PAW DFT in VASP 6.6.1, as the difference of total energies with and without a core hole, corrected on a surface for the hole's periodic images. Each functional takes the same structure, which r²SCAN+rVV10 in our DFT code relaxed, mostly from a learned potential's proposal. Each element's binding energies are tied to one measured line, so the functionals' agreement on their size shows little, and it's their changes between members that test them. The runs have a frozen core, and on our test molecules r²SCAN's 2p shifts of Al, Si, P and S were on average 6 to 7% larger than all-electron PySCF's, by up to 0.6 eV, and some metals' were off by as large a share or more. A small shift whose initial- and final-state parts nearly cancel can be off by a larger one. A member with unlike atoms of an element gives the sort that its note names. Unless the quantity names an element, that atom can be of another element from one member to the next, as the one that binds comes first. Outside metals each face has its own zero, its vacuum level, so a change of binding energy between faces includes that of their potentials, and spectra wouldn't show it as it stands. Members can differ in their site and coverage, and their own records have the known errors."], "members": [{"member": "amorphous SiO₂ with 4.1 OH per nm²", "note": "1s of surface O bonded to Si, and to Hf of the species; its sort is unchecked against measurements", "r²SCAN": -1.22, "HSE06": -1.18, "PBEsol": -1.14}, {"member": "hydroxylated monoclinic HfO₂(-111), with 2.3 terminal OH and 2.3 bridging OH per nm²", "note": "4f7/2 of surface Hf bonded to 6 O, and to O of the species; its sort is unchecked against measurements", "r²SCAN": 0.1, "HSE06": 0.12, "PBEsol": 0.07}], "agreement": {"margin": 0.1, "all methods": {"on_each_member's_sign": {"agree": 1, "disagree": 0, "too_close_to_tell": 1}, "on_each_pair's_order": {"agree": 1, "disagree": 0}}, "HSE06 against r²SCAN": {"on_each_member's_sign": {"agree": 1, "disagree": 0, "too_close_to_tell": 1}, "on_each_pair's_order": {"agree": 1, "disagree": 0}, "mean_difference": 0.03, "mean_absolute_difference_as_percent_of_the_mean_size": 4.5, "mean_absolute_difference_in_changes_between_members_as_percent_of_their_mean_size": 1.5}, "PBEsol against r²SCAN": {"on_each_member's_sign": {"agree": 1, "disagree": 0, "too_close_to_tell": 1}, "on_each_pair's_order": {"agree": 1, "disagree": 0}, "mean_difference": 0.025, "mean_absolute_difference_as_percent_of_the_mean_size": 8.3, "mean_absolute_difference_in_changes_between_members_as_percent_of_their_mean_size": 8.3}}}]}